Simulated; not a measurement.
{"formula": "Cu2SiS3", "space_group": "Cc", "property": "point defect", "of": {"defect": "Si on Cu's site", "site": ["Cu", "4a", 0, 0.0875, 0]}, "method": {"name": "r²SCAN supercell at one k-point, searched from several starting structures in PBEsol, corrected for its size, and set against HSE06's band edges", "program": "VASP 6.6.1, with our DFT code for the band edges and the permittivity, and pydefect 0.10.1 for the correction", "known_error": "This sort of defect wasn't checked systematically, but donors' levels deeper than 0.1 eV were 0.4 eV from measured ones on average, and anion vacancies' 0.6 eV; formation energies were 0.5 eV off for Schottky and Frenkel pairs, nearly all in halides, and a like calculation of neutral oxygen vacancies was 0.8 eV off."}, "notes": ["The remaining notes are on the crystal's structure and ground state.", "r²SCAN puts Cu's and Ag's filled d levels too high, so such a compound's gap is typically 0.6 to 1.1 eV too narrow, and can close."], "caution": "Some of these results are doubtful; see the notes after them.", "values": {"host_band_gap_eV": 2.46, "stable_charges": [3, 1, -1], "further_charges_may_be_stable": true, "transition_levels": [{"charges": "+3/+1", "above_valence_band_eV": 0.36, "below_conduction_band_eV": 2.09}, {"charges": "+1/-1", "above_valence_band_eV": 1.44, "below_conduction_band_eV": 1.02}], "formation_energy_with_fermi_level_at_valence_band_top_eV": {"+3": 1.15, "+2": 1.55, "+1": 1.87, "0": 3.32, "-1": 4.75}, "formation_energy_with_fermi_level_in_mid_gap_eV": 3.1, "growth_for_these_energies": {"favours_the_defect": "most", "chemical_potentials_from_elements_at_0_K_eV": {"Si": -0.28, "Cu": -0.03}, "in_equilibrium_with": ["the phases into which the crystal would decompose, in its place", "solid Cu₄Si from our own calculations", "solid SiS₂ from the Materials Project"]}, "capture_of_a_carrier": {"charge_before": -1, "captures": "hole", "zero_phonon_line_eV": 1.43, "relaxation_energy_eV": 0.59, "mean_phonon_energy_meV": 20, "huang_rhys_factor": 28.9, "classical_barrier_to_nonradiative_capture_eV": 0.3, "emission_peak_if_radiative_eV": 0.84, "emission_width_at_300_K_eV": 0.42}}, "structure": {"cell": {"a": 6.308, "b": 11.103, "c": 6.288, "beta": 108.32}, "sites": [["Cu", "4a", 0, 0.0875, 0], ["Cu", "4a", 0, 0.2549, 0.4969], ["Si", "4a", 0.0215, 0.4152, 0.0197], ["S", "4a", 0.3716, 0.4158, 0.1168], ["S", "4a", 0.3821, 0.2387, 0.6171], ["S", "4a", 0.387, 0.0758, 0.1442]], "relaxed_in": "r²SCAN", "starting_structure": "a calculated one from the Materials Project"}, "ground_state": {"method": "r²SCAN", "program": "our DFT code", "energy_above_hull_meV_per_atom": 6, "magnetic_order": "none"}, "notes_on_the_results": {"notes": ["Charges from +3 to −1 were calculated, in a supercell of 48 atoms whose images lie 9.6 Å apart. There, at one mean-value k-point, away from Γ, VASP relaxed 17 defect structures with PBEsol, and then, with r²SCAN, the best at each charge that the defect held. A relaxation stops, often at its first step in the second functional, once it is predicted to gain under 4 meV more in the first or 8 meV in the second, and that gain is counted. One that runs out of steps may have up to 50 meV left. The size correction (after Kumagai and Oba) uses a static permittivity of 9.0 to 10.7 by axis. Of two sites it is on the one that is lowest at a charge of +3, by 0.02 eV in PBEsol. Its other charges were started only there, and on another site its levels may differ.", "Aligned by the mean electrostatic potential, HSE06's valence-band top lies 0.72 eV below r²SCAN's, and its conduction-band bottom 0.11 eV above r²SCAN's, whose gap is 1.63 eV with the supercell's settings. Unless it is said below, a deep level stays put while those edges move, so its depth changes by that edge's shift.", "The level (+3/+1) takes more than one electron at once, but there the charge +2 lies 0.05 eV higher, so near that a negative U isn't shown. The level (+1/−1) takes more than one electron at once, but there the charge 0 lies 0.01 eV higher, so near that a negative U isn't shown.", "At a charge of +3, it has 4 S at 2.17 to 2.24 Å, where Cu had 4 S at 2.27 to 2.33 Å. At a charge of +1, it has 3 S at 2.23 Å and 1 Si at 2.42 Å, where Cu had 4 S at 2.27 to 2.33 Å (of which 1 S is now 3.63 Å away), and lies 1.3 Å off the site. At a charge of −1, it has 1 Si at 2.30 Å and 3 S at 2.45 to 2.59 Å, where Cu had 4 S at 2.27 to 2.33 Å (of which 1 S is now 2.96 Å away), and lies 0.6 Å off the site, and one Si atom has moved 0.9 Å towards the defect's site.", "These energies put the crystal 6 meV per atom above its competing phases of other formulas, which is within the functional's error, so it is taken as level with them, which narrows the chemical potentials' range or fixes them.", "At a charge of −1 the defect can capture a hole from the valence-band top, which frees 1.43 eV. The atoms then move, by 5.2 amu^½ Å in mass-weighted distance, and give 0.59 eV to phonons, so the emission peaks at 0.84 eV. Of that relaxation, 0.04 eV is the correction for the cell's size, mostly for the ions' polarisation beyond it. The motion and its forces are only those within the cell. By the forces that set off that motion, the phonons' mean energy is 20 meV, and so the Huang–Rhys factor is 29. That makes the band 0.26 eV wide at half its height in the cold, and 0.42 eV at 300 K. The two states' parabolas cross 0.30 eV up, which is the classical barrier to capture without light. Any error in HSE06's gap passes into these energies. This capture is at the level (0/−1), 1.43 eV above the valence-band top and 1.03 eV below the conduction-band bottom. That isn't among the levels above, since the state at a charge of 0 misses being stable by 0.01 eV where it comes nearest. In that state, with one unpaired electron and 55% of the atoms' spin on one Si and one S, it has 1 Si at 2.25 Å and 3 S at 2.29 to 2.41 Å, where Cu had 4 S at 2.27 to 2.33 Å (of which 1 S is now 3.05 Å away), and lies 0.7 Å off the site, and one Si atom has moved 0.9 Å towards the defect's site. Stiff modes rule the phonons' mean energy, so the Huang–Rhys factor is a lower bound. In our tests in GaN, this method's emission peaks were 0.15 to 0.9 eV too low.", "The size correction reaches 1.9 eV, so the energy at a charge of +3 is less sure. The level (+3/+1) lies inside r²SCAN's own valence band, and would leave the gap if it moved with that edge to HSE06's. Only the nearest neighbours are listed, so longer bonds may be left out. HSE06 often makes so wide a gap too narrow, by a few tenths of an eV or, in the widest, by over 2 eV, so levels may lie further from one edge or both than is given, and one just inside the true gap may be missed. The edges' error also passes into the formation energies of charged states, and of those with a shallow or localised carrier."]}, "run_times": {"this_property": ["Our DFT code, r²SCAN single point (12 atoms, 45 k-points): 6 s on 4 vCPUs (AMD EPYC 9R45).", "Our DFT code, HSE06 single point with band energies (12 atoms, 45 k-points, bands at 4 k-points): 86 s on 16 vCPUs (AMD EPYC).", "Our DFT code, r²SCAN single point with band energies (12 atoms, 108 k-points, bands at 4 k-points): 20 s on 4 vCPUs (AMD EPYC).", "Our DFT code, r²SCAN DFPT Γ-point phonons, permittivity and Born charges with their ground state (12 atoms, 80 k-points, further k-points of its own for the field's response): 86 s on 16 vCPUs (AMD EPYC).", "pydefect, finite-size charge corrections, 19 runs: 2 to 3 s each on 4 vCPUs, summing to 47 s.", "Its runs, timed or not, include those on the perfect crystal, and any on an element, but not those behind its hull of competing phases."]}}